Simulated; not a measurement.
{"formula": "CaF2", "space_group": "Fm-3m", "property": "band gap under pressure", "method": {"name": "r²SCAN, from cells of slightly less and more volume with the shape and atoms relaxed, at 0 K", "program": "dft", "known_error": "In our tests of r²SCAN on nine mostly stiff crystals without moments, the gap's dE/d ln V was on average 1.0 eV from the measured one and its dE/dP 7 meV per GPa, though a soft crystal's error per GPa can be many times that."}, "notes": ["The remaining notes are on the crystal's structure and ground state.", "The gap of a halide in r²SCAN is typically 25 to 35% too narrow, by our tests."], "caution": "The crystal's structure or ground state is in some doubt; see the notes after the results.", "values": {"gap_slope_with_pressure_meV_per_GPa": 67.0, "gap_slope_with_log_volume_eV": -6.01, "least_direct_gap_slope_with_log_volume_eV": -6.19, "hydrostatic_bulk_modulus_GPa": 89.7}, "measured": ["The measured bulk modulus is 84.5 GPa, at 298 K, by ultrasonic pulse superposition, on a single crystal (Jones, thesis, 1976).", "Crystals usually soften as they warm, so a modulus that is measured at room temperature tends to lie below the true one at 0 K.", "Measured: bulk modulus 86 GPa (fluorite, equation of state).", "Measured: bulk modulus 84.5 GPa (fluorite, 298 K, adiabatic, from single-crystal elastic constants, pulse ultrasonic).", "Measured: bulk modulus 86.3 GPa (fluorite, 298 K, adiabatic)."], "structure": {"cell": {"a": 5.439}, "sites": [["Ca", "4a", 0, 0, 0], ["F", "8c", 0.25, 0.25, 0.25]], "relaxed_in": "r²SCAN", "starting_structure": "a measured one from the Crystallography Open Database"}, "ground_state": {"method": "r²SCAN", "program": "dft", "energy_above_hull_meV_per_atom": 0, "band_gap_eV": 8.03, "magnetic_order": "none"}, "notes_on_the_results": {"notes": ["With 2% less and more volume (steps of 0.02 in ln V), and the shape and atoms relaxed, the pressure changes by +1.87 and −1.71 GPa, which is a bulk modulus of 89.7 GPa.", "The r²SCAN gap changes by +121 meV when squeezed and by −119 meV when stretched, so dE/d ln V is −6.01 eV and dE/dP is 67.0 meV per GPa.", "The least direct gap changes by +125 meV when squeezed and by −123 meV when stretched, so its dE/d ln V is −6.19 eV and its dE/dP is 69.0 meV per GPa.", "The remaining notes are on the crystal's structure and ground state.", "Only estimates put some other structures of this formula higher, so one may still be lower. They rest partly on a stored DFT result in the DFT code's r²SCAN+rVV10, shifted by a fit to the scale of the DFT code's r²SCAN, and partly on a structure that a learned potential relaxed, and DFT didn't."]}, "run_times": {"this_property": ["r²SCAN relaxation in a fixed cell, 3 runs (3 atoms, 1,024 k-points, 1 step): 2 to 4 s each on 4 vCPUs, summing to 8 s.", "r²SCAN single point with band energies, 3 runs (3 atoms, 6×6×6 k-mesh, bands at 32 k-points): 1 s each on 4 vCPUs (AMD EPYC), summing to 3 s.", "Together these used 44 vCPU-seconds."]}}